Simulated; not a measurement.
{"formula": "Y4In5Ga2", "space_group": "P2/m", "property": "orbital make-up of the electronic states", "method": {"name": "r²SCAN, with Löwdin's projections of the states", "program": "our DFT code", "known_error": "In our tests on 61 crystals, our DFT code and VASP agreed within 0.05 eV on a centre and 1 point on a share nine times in ten, but another choice of orbitals often changes a share by 10 to 60% of itself, and typically moves a centre by 0.1 eV, or by 0.3 for an early metal's d and 0.7 for a metal's p."}, "notes": ["Our DFT code projects the states on free atoms' orbitals, made orthogonal by Löwdin's method, and our own script averages over energy, so counts and shares are approximate.", "A shell's centre is the mean energy of the middle 80% of its filled states, over all its element's atoms, and its marks are the means around their 10% and 90% points. Its count includes its share of the bonds, so a formally empty shell has one too.", "Energies are from the Fermi level, and states are counted down to −17 eV. A shell may have gaps between its marks, so its centre is a mean and needn't be a level. Weight in a distant band can pull a mark far out, and the centre too.", "Densities of states are of both spins, and are converged to about 5%, except beside narrow peaks and in dips. Those at the Fermi level are averaged over about 0.1 eV, so beside a steep edge they take in its tail.", "The rest of the states lies in shells that aren't named, such as most elements' outer s, or in no orbital, as between the atoms. Most metals' empty p shells aren't projected on, so their neighbours' counts and shares take in part of that weight.", "The d shell of Y is wide enough to take in part of the neighbours' states, so its weight in the filled states and at the Fermi level can be too high.", "These states are calculated without spin–orbit coupling, which would split In 5p."], "structure": {"cell": {"a": 7.799, "b": 3.765, "c": 9.31, "beta": 93.36}, "sites": [["Y", "2m", 0.2619, 0, 0.5814], ["Y", "2m", 0.2999, 0, 0.1403], ["In", "1b", 0, 0.5, 0], ["In", "2n", 0.051, 0.5, 0.3327], ["In", "2n", 0.3525, 0.5, 0.8624], ["Ga", "2n", 0.4256, 0.5, 0.3739]], "relaxed_in": "r²SCAN", "starting_structure": "a calculated one from the Alexandria database"}, "values": {"filled_shells": {"Y 4d": {"electrons_per_atom": 2.1, "centre_eV": -1.99, "lower_mark_eV": -6.0, "upper_mark_eV": -0.2}, "In 5s": {"electrons_per_atom": 1.1, "centre_eV": -5.55, "lower_mark_eV": -7.7, "upper_mark_eV": -2.2}, "In 5p": {"electrons_per_atom": 2.1, "centre_eV": -2.41, "lower_mark_eV": -6.3, "upper_mark_eV": -0.5}, "Ga 4s": {"electrons_per_atom": 1.1, "centre_eV": -6.71, "lower_mark_eV": -8.7, "upper_mark_eV": -3.0}, "Ga 4p": {"electrons_per_atom": 2.2, "centre_eV": -2.63, "lower_mark_eV": -6.6, "upper_mark_eV": -0.7}}, "states_at_the_fermi_level_per_eV_per_atom": 0.51, "mean_states_per_eV_per_atom_in_ranges_from_the_fermi_level": {"−1.5 to 0 eV": 0.62, "−0.3 to 0 eV": 0.56, "0 to 0.3 eV": 0.44, "0 to 1.5 eV": 0.5}, "shares_at_the_fermi_level_percent": {"Y 4d": 57, "In 5p": 27, "Ga 4p": 9, "In 5s": 4, "Ga 4s": 1, "the rest": 3}, "states_at_the_fermi_level_per_eV_per_atom_of_its_element": {"Y 4d": 0.79, "In 5s": 0.043, "In 5p": 0.3, "Ga 4s": 0.023, "Ga 4p": 0.25}}, "ground_state": {"method": "r²SCAN", "program": "our DFT code", "energy_above_hull_meV_per_atom": 68, "magnetic_order": "none"}, "notes_on_the_results": {"notes": ["Within 1.5 eV of the Fermi level the density of states, per eV and atom and averaged over about 0.1 eV, is highest (0.73) at the upper end of that range. Within 1.5 eV of the Fermi level it is lowest (0.42) at +0.80 eV."]}, "run_times": {"this_property": ["Our DFT code, r²SCAN single point with density of states (11 atoms, 200 k-points, 1,134-point k-mesh for the density of states): 49 s on 16 vCPUs (AMD EPYC)."]}}